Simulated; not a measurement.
{"formula": "Ca4AsNTe", "space_group": "Cmcm", "property": "pair of antisites", "of": {"defect": "As and Te on each other's sites", "charge": 0}, "method": {"name": "r²SCAN+rVV10 supercell, relaxed in a fixed cell", "program": "dft", "known_error": "It wasn't checked against measurement; in our tests larger cells changed it by up to 0.52 eV, and may change it by more where the two atoms aren't neighbours or leave their sites."}, "notes": ["Two nearby atoms of unlike elements, from among As, Ca and Te, were exchanged in a supercell of 84 atoms that repeats every 13.3 Å, and all atoms were relaxed in the fixed cell.", "Only the neutral defect was calculated, though in a crystal with a gap a charged one may cost less.", "An element's sites are numbered in the order in which the structure lists them.", "The values leave out spin–orbit coupling.", "The remaining notes are on the crystal's structure and ground state.", "Without spin–orbit coupling, a narrow gap in r²SCAN+rVV10 of a compound of Sb, Te, Hg or Tl can be too wide as well as too narrow."], "values": {"energy_to_exchange_two_nearby_atoms_eV": -0.42}, "structure": {"cell": {"a": 6.635, "b": 15.467, "c": 6.642}, "sites": [["Ca", "4c", 0, 0.0831, 0.25], ["Ca", "4c", 0, 0.4031, 0.25], ["Ca", "8d", 0.25, 0.25, 0], ["As", "4c", 0, 0.8872, 0.25], ["N", "4c", 0, 0.2505, 0.25], ["Te", "4c", 0, 0.6042, 0.25]], "relaxed_in": "r²SCAN+rVV10", "starting_structure": "a calculated one from the Alexandria database"}, "ground_state": {"method": "r²SCAN+rVV10", "program": "dft", "energy_above_hull_meV_per_atom": 8, "magnetic_order": "none"}, "notes_on_the_results": {"notes": ["The cheapest pair that stays exchanged is As–Te (4.38 Å), whose exchange takes −0.42 eV. Since that is below zero, the crystal is lower with some atoms exchanged than in this order.", "The mean distance to the atoms that were nearest to each site goes from 3.23 to 3.37 Å with Te on As's site (9 Ca, which end at 3.13 to 3.51 Å) and from 3.27 to 3.14 Å with As on Te's site (9 Ca, which end at 3.02 to 3.20 Å).", "The crystal's gap in r²SCAN+rVV10 is 1.02 eV, and the swap leaves no level deep in it, and no free electrons or holes.", "A learned potential (PET-OMat) gave DFT its first guesses, and found no other low minimum by pushing the atoms around this pair, leaving aside any in which it goes back. Also relaxed: As–Te (4.70 Å), 0.04 eV higher; As–Te (4.72 Å), 0.05 eV higher. As–Ca1 (3.03 Å) doesn't count, since on relaxing one of the two atoms goes back to its own site. Further pairs were relaxed only with that potential, which puts As–Ca3 (3.16 Å), As–Ca2 (3.33 Å), As–Ca1 (3.35 Å) and 4 more higher, though it can misrank them."]}, "run_times": {"this_property": ["The learned potential PET-OMat, relaxations of a supercell with an antisite pair (84 atoms, 11 defect positions): 68 s on 16 vCPUs (AMD EPYC).", "r²SCAN+rVV10 relaxation in a fixed cell, 5 runs (84 atoms, 4 k-points): from 25 s (5 steps) to 50 s (13 steps) on 16 vCPUs, summing to 3.4 min.", "r²SCAN+rVV10 single point, 11 runs (84 atoms): from 28 s (2×2×2 k-mesh) to 2.0 min (4 k-points, spin-polarised) on 16 vCPUs, summing to 9.1 min.", "r²SCAN+rVV10 single point, 2 runs (14 atoms): 18 s (24 k-points) and 26 s (48 k-points) on 4 vCPUs (Intel Xeon).", "Together these used 3.7 vCPU-hours.", "Its runs, timed or not, include those on the perfect crystal."]}}